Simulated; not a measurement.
{"formula": "Ti4Sb", "space_group": "Imma", "property": "magnetic ground state among collinear orders", "method": {"name": "r²SCAN", "program": "dft", "known_error": "On metals with no moment on V to Ni or in an f shell in our tests, it told rightly whether a magnet has a net moment or is an antiferromagnet in 4 of 7, gave moments to 7 of 18 that have no magnetic order, and made weak magnets' moments several times too large. Its competing phases and elements may have used any of our builds. Put on one zero, their energies agreed within 0.13 meV per atom in nine of ten, but about one magnetic run in fifty ended in another state."}, "notes": ["The moments are spins alone, and a site's is that within a sphere whose radius is about 0.4 of its atom's shortest bond.", "A label such as Ti1 counts that element's sites, in the structure's order.", "The values with spin–orbit coupling rest on a further run, with no atom moved and the spins started along c. All the others leave it out.", "The polarisation is averaged over about 0.1 eV.", "r²SCAN can give a metal moments that are too large, or that the real one lacks, and can choose the wrong order."], "caution": "Some of these results are doubtful; see the notes after them.", "structure": {"cell": {"a": 4.624, "b": 5.585, "c": 13.53}, "sites": [["Ti", "4a", 0, 0, 0], ["Ti", "4e", 0, 0.25, 0.3979], ["Ti", "8h", 0, 0.0121, 0.198], ["Sb", "4e", 0, 0.25, 0.6108]], "relaxed_in": "r²SCAN", "starting_structure": "a calculated one from the Alexandria database"}, "values": {"magnetic_order": "ferrimagnetic", "kind_of_order_is_decided_in_this_method": false, "net_moment_μB_per_formula_unit": 1.07, "magnetisation_T": 0.14, "site_moments_μB": {"Ti1": 0.72, "Ti2": -0.41, "Ti3": 0.28}, "spin_polarisation_at_fermi_level_percent": 29, "with_spin_orbit": {"sizes_of_spin_moments_μB": {"Ti": {"from": 0.26, "to": 0.72}}, "net_spin_moment_μB_per_formula_unit": 1.05}, "without_it_on_the_same_k_points": {"sizes_of_spin_moments_μB": {"Ti": {"from": 0.26, "to": 0.72}}, "net_spin_moment_μB_per_formula_unit": 1.05}, "list_of_orders": [{"order": "the ground state's order (spins opposed in none of the Ti1–Ti3 pairs at 2.68 Å, none of the Ti3–Ti3 pairs at 2.71 Å, none of the Ti1–Ti1 pairs at 2.79 Å, all of the Ti2–Ti3 pairs at 2.97 Å, all of the Ti1–Ti2 pairs at 3.03 Å and none of the Ti1–Ti1 pairs at 7.15 Å)", "energy_meV_per_magnetic_atom": 0}, {"order": "spins opposed in none of the Ti1–Ti1 pairs at 2.79 Å and all at 7.15 Å (0.8 μB on only 1/4 of the Ti)", "energy_meV_per_magnetic_atom": 4.2}, {"order": "spins opposed in none of the Ti1–Ti3 pairs at 2.68 Å, half of the Ti3–Ti3 pairs at 2.71 Å, none of the Ti1–Ti1 pairs at 2.79 Å and half at 7.15 Å (0.2 to 0.7 μB on only 3/4 of the Ti)", "energy_meV_per_magnetic_atom": 7.7}]}, "ground_state": {"method": "r²SCAN", "program": "dft", "energy_above_hull_meV_per_atom": 68}, "notes_on_the_results": {"notes": ["By their coarse meshes of k-points, the list's energies can be several meV off.", "The magnetic order is undecided, since the lowest states are too close to rank with confidence. One of them has opposed spins and no net moment, and the values are for another. Spins are parallel out to 2.79 Å, and opposed in all of the Ti1–Ti2 pairs at 3.03 Å and in none of the Ti2–Ti2 pairs at 3.93 Å. That leaves out the Ti atoms with smaller moments.", "This is the lowest state found from 53 collinear starts. The list's distances and energies, per magnetic atom, are from rougher runs with fewer k-points, on the structure relaxed from parallel spins. With the two compared states relaxed and with the full k-points, this state lies 26 meV per magnetic atom below the state whose large Ti spins are parallel. The list leaves out further states, from +10.8 up. The atoms that count as magnetic here are half of the Ti."]}}